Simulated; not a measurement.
{"formula": "Rb2ZnCrS4", "space_group": "Fddd", "property": "relaxed structure and formation energy", "method": {"name": "r²SCAN+rVV10", "program": "dft"}, "notes": ["A learned potential took the relaxation's first steps, and DFT finished it. No distortion of lower symmetry was looked for, except any that an order of spins or orbitals brings, so the crystal may be unstable against one.", "The hull is built from a list of measured and predicted phases of these elements, in the same method. Most of those were relaxed by a learned potential and then loosely by DFT, which in a few left the potential's cell as it was.", "In our tests the cohesive energies of 22 transition metals missed by 0.4 eV per atom on average, and a compound carries its elements' errors in proportion.", "Our list of phases has no other structure of this formula, so none was compared.", "Its gap is called direct or indirect in the zone of the magnetic cell, which is twice as large as the crystal's primitive cell and folds its bands.", "Without a U, the gap in r²SCAN+rVV10 of a compound with moments on an open d shell can be several times too narrow.", "r²SCAN+rVV10 can choose the wrong magnetic order, or give one to a crystal that really has none."], "values": {"formation_energy_eV_per_atom": -1.103, "energy_above_hull_meV_per_atom": 67, "cohesive_energy_eV_per_atom": 3.53, "band_gap_eV": 1.28, "gap_is_direct": false, "least_direct_gap_eV": 1.32, "density_g_per_cm3": 3.21, "volume_Å3_per_atom": 26.91, "magnetic_order": "antiferromagnetic", "kind_of_order_is_decided_in_this_method": true, "net_moment_μB_per_formula_unit": 0.0, "dimensions_of_bonding": 3, "is_polar": false, "nearest_neighbours_Å": {"Cr–S": 2.19, "Zn–S": 2.31, "Rb–S": 3.42}, "neighbours": {"Rb": "8 S at 3.42 to 3.58 Å", "Zn": "4 S at 2.31 Å and 2 Cr at 2.82 Å [ZnS₄ tetrahedron, angles 99 to 116°]", "Cr": "4 S at 2.19 Å and 2 Zn at 2.82 Å [CrS₄ tetrahedron]", "S": "1 Cr at 2.19 Å, 1 Zn at 2.31 Å (Cr–S–Zn 77°) and 4 Rb at 3.42 to 3.58 Å"}, "shortest_distances_of_other_pairs_Å": {"Rb–Zn": 3.95, "Rb–Cr": 3.95}, "lowest_mixture_of_other_formulas": [{"formula": "RbCr3S5", "space_group": "C2/m", "share_of_atoms": 0.375, "formation_energy_eV_per_atom": -1.196, "structure_is_from": "the Materials Project"}, {"formula": "Rb2ZnS2", "space_group": "Ibam", "share_of_atoms": 0.234, "formation_energy_eV_per_atom": -1.263, "structure_is_by_analogy": true}, {"formula": "Rb2Zn3S4", "space_group": "Ibam", "share_of_atoms": 0.234, "formation_energy_eV_per_atom": -1.162, "structure_is_from": "the Materials Project"}, {"formula": "Rb2S3", "space_group": "Cmc2_1", "share_of_atoms": 0.156, "formation_energy_eV_per_atom": -0.976, "structure_is_from": "the Materials Project"}], "energy_above_that_mixture_meV_per_atom": 67}, "structure": {"origin_choice": 2, "cell": {"a": 5.639, "b": 13.105, "c": 23.309}, "sites": [["Rb", "16g", 0.125, 0.125, 0.3025], ["Zn", "8a", 0.125, 0.125, 0.125], ["Cr", "8b", 0.125, 0.125, 0.625], ["S", "32h", 0.1077, 0.2792, 0.8223]], "relaxed_in": "r²SCAN+rVV10", "before_relaxation": {"source": "a calculated one from the Alexandria database", "space_group": "Fddd", "origin_choice": 2, "cell": {"a": 5.701, "b": 13.628, "c": 23.895}, "sites": [["Rb", "16g", 0.125, 0.125, 0.3031], ["Zn", "8a", 0.125, 0.125, 0.125], ["Cr", "8b", 0.125, 0.125, 0.625], ["S", "32h", 0.1057, 0.2819, 0.8234]]}}, "notes_on_the_results": {"notes": ["Through its 4 S, Zn shares edges with 2 Cr. Through its 4 S, Cr shares edges with 2 Zn. That count leaves out Rb.", "The formation energy is relative to bcc Rb, hcp Zn, antiferromagnetic bcc Cr and orthorhombic S₈."], "on_the_method": {"known_error": "On compounds with a large volume per atom in our tests, it missed measured formation enthalpies by 0.06 eV per atom and volumes by 1.7% on average. Its competing phases and elements may have used any of our builds. Put on one zero, their energies agreed within 0.13 meV per atom in nine of ten, but about one magnetic run in fifty ended in another state."}}, "run_times": {"relaxation_and_ground_state": ["The learned potential PET-OMat, first guess at the structure, which DFT may not use (16 atoms): 10 s on 4 vCPUs (Intel Xeon).", "r²SCAN+rVV10 single point, 5 runs (16 atoms): from 9 s (20 k-points, light settings) to 22 s (20 k-points, spin-polarised, light settings) on 4 vCPUs (Intel Xeon), summing to 83 s.", "r²SCAN+rVV10 single point, 6 runs (spin-polarised): from 11 s (32 atoms, 10 k-points, light settings) to 63 s (32 atoms, 60 k-points) on 16 vCPUs (Intel Xeon), summing to 2.4 min.", "r²SCAN+rVV10 relaxation (16 atoms, 20 k-points, spin-polarised, 6 steps): 18 s on 16 vCPUs (Intel Xeon).", "r²SCAN+rVV10 single point with band energies, 2 runs (32 atoms, 60 k-points, spin-polarised): 2.1 min (bands at 55 k-points) and 2.3 min (bands at 83 k-points) on 16 vCPUs (Intel Xeon).", "Together these used 2.0 vCPU-hours."]}}